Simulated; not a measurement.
{"fragment": "SiF3", "formula": "SiF3", "face": "Mo(110)", "about": "Part of a network of reactions for the thermal atomic layer deposition of Mo on itself. The slab was cut from the crystal at rev-vdW-DF2's lattice (a = 3.149 Å), and is 6.7 Å thick, with its lowest 50% of atoms held. In rev-vdW-DF2's tests of this slab with Cl, CO and an adatom, a finer k-mesh than the energies' moved an energy of adsorption by up to 0.03 eV (1.5%), a wider cell (where the site was the same) by 0.02 eV (0.8%), and more held layers by 0.02 eV (0.9%), where the percentages are of those energies' mean size. ", "method": "Plane-wave PAW DFT. rev-vdW-DF2 made the structures and vibrations, from starts that learned potentials proposed, and r²SCAN+rVV10, optB88-vdW and RPBE are single points on those structures. optB88-vdW is close kin to rev-vdW-DF2, so their agreement shows little, and RPBE has no dispersion, so it binds large fragments too weakly. A star marks what is adsorbed. Each fragment is alone in its cell on a clean face, where a film that grows is crowded and rough. Energies are electronic, with no zero-point energy unless they say so. The slab is Mo64, with its lowest 32 atoms held, in a cell of 1.12 nm² by 22.5 Å, with a dipole correction. Its k-mesh is 2×2 shifted for structures and 3×3 for energies, which are extrapolated from a Gaussian smearing of 0.2 eV. Each energy had a search for lower electronic states. rev-vdW-DF2's also tested for a magnet, and the other methods have spin only where it found one. Free molecules and solids were relaxed in rev-vdW-DF2 too, in cells and meshes of their own, and each method has one cutoff for them and the slab. Atoms count as bonded within 1.22 times the sum of their covalent radii plus 0.1 Å, and hollows of different stacking aren't told apart. Wavenumbers are with the slab held still, so by the reduced mass the stretch of a bond to one of its atoms is too low, by up to about half where that atom is much the lighter.", "search": "The learned potential PET-MAD relaxed 56 starts, which were made by docking it at random sites. It then tried 32 changes to the lowest. Another learned potential relaxed 96 more starts. DFT relaxed 3 of the proposed structures.", "known_errors": ["Against 9 binding energies of H, O and small molecules on Ru, Rh and Ir, derived from measurements, the mean absolute error was 0.33 eV (29% of the mean size) in rev-vdW-DF2, 0.49 (43%) in r²SCAN+rVV10, 0.33 (29%) in optB88-vdW and 0.29 (25%) in RPBE. In rev-vdW-DF2, all of them were too strong. RPBE's error is mostly that of NH₃ and two alkanes, which it binds too weakly or not at all. In rev-vdW-DF2, 7 differences between them of over 0.2 eV (0.61 on average) were 25% off, and 100% had the right sign. So rev-vdW-DF2 missed our pass mark (0.2 eV and 25%, with differences under 50% off and 85% right in sign). Trends between faces are barely tested. No measured case had a halogen, a precursor or a large ligand, or was on Mo or a compound.", "A random 75 early fragments were searched again, about three times as hard and from another seed. In rev-vdW-DF2 that found a state over 0.1 eV lower (3% of a mean formation energy) in 6 of them, by at most 0.8 eV. The larger ones among them had had about 50 to 65 starts on PET-MAD, where later ones have 112."], "first_starts_that_became_something_else_on_PET-MAD": {"SiF2* + F*": 3}, "formation_energy_eV": {"reaction": "3 HF(g) + SiH4(g) → SiF3* + 3.5 H2(g)", "rev-vdW-DF2": -5.04, "r²SCAN+rVV10": -5.47, "optB88-vdW": -5.21, "RPBE": -4.06, "range": "1.41 eV, 29% of their mean size (0.43 eV without RPBE)", "signs": "agree"}, "in_rev-vdW-DF2": {"bonded": "F to 1 Mo (×2); Si to 3 Mo", "bonds_to_the_slab_Å": {"F1–Mo(s)": [2.43], "Si2–Mo(s)": [2.5, 2.94, 2.94], "F3–Mo(s)": [2.43]}, "own_bonds_Å": {"F1–Si2": 1.68, "Si2–F3": 1.68, "Si2–F4": 1.6}, "bader_charge_e": -0.6, "bader_charges_e": {"F1": -0.86, "Si2": 1.98, "F3": -0.86, "F4": -0.85}, "work_function_eV": {"clean": 4.84, "with_it": 5.24}, "d_band_centre_of_the_bonded_atoms_when_clean_eV": -0.21, "largest_move_of_a_slab_atom_Å": 0.06, "wavenumbers_cm-1": "65 80 90 125 168 182 263 294 410 650 675 858", "poses_and_their_eV_above_it_on_the_structures_mesh": [["F to 1 Mo (×2); Si to 3 Mo", 0.0], ["F to 1 Mo (×2); Si to 3 Mo", 0.07]], "structure_Å": "F1 0.00 0.00 2.45; Si2 0.14 -1.66 2.25; F3 -1.47 -2.07 2.46; F4 0.77 -2.10 3.65; Mo(s) 0.12 0.30 0.05; Mo(s) 1.07 -2.32 0.02; Mo(s) -1.71 -2.29 0.05"}, "run_times": ["a search for a fragment's poses with the learned potential PET-MAD (68 atoms): 159 s on 16 vCPUs (AMD EPYC).", "relaxations with a learned potential, and not DFT (68 atoms): 9 s on one shared H100.", "rev-vdW-DF2 relaxation of a slab, 4 runs (64 to 68 atoms): 29 to 58 s each on 16 vCPUs (AMD EPYC).", "rev-vdW-DF2 single point on a slab, with a search for lower electronic states, 3 runs (64 to 68 atoms): 19 to 245 s each on 16 vCPUs (AMD EPYC).", "r²SCAN+rVV10 single point on a slab, with a search for lower electronic states, 2 runs (64 to 68 atoms): 118 to 123 s each on 16 vCPUs (AMD EPYC).", "optB88-vdW single point on a slab, with a search for lower electronic states, 2 runs (64 to 68 atoms): 37 to 39 s each on 16 vCPUs (AMD EPYC).", "RPBE single point on a slab, with a search for lower electronic states, 2 runs (64 to 68 atoms): 32 to 34 s each on 16 vCPUs (AMD EPYC).", "rev-vdW-DF2 force constants of an adsorbate by finite differences in the DFT code (68 atoms): 255 s on 16 vCPUs (AMD EPYC)."]}